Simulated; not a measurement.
{"formula": "La4RuAg2", "space_group": "C2/m", "property": "relaxed structure and formation energy", "method": {"name": "r²SCAN", "program": "dft", "known_error": "On alloys and other crystals with few anions or none in our tests, it missed measured formation enthalpies by 0.05 eV per atom and volumes by 1.5% on average. Its competing phases and elements may have used any of our builds. Put on one zero, their energies agreed within 0.13 meV per atom in nine of ten, but about one magnetic run in fifty ended in another state."}, "notes": ["The hull is built from a list of measured and predicted phases of these elements, in the same method. Most of those were relaxed by a learned potential and then loosely by DFT, which in a few left the potential's cell as it was.", "In our tests the cohesive energies of 22 transition metals missed by 0.4 eV per atom on average, and a compound carries its elements' errors in proportion.", "The states at the Fermi level are averaged over about 0.1 eV.", "A label such as La1 counts that element's sites, in the structure's order.", "The formation energy is relative to double hcp La, hcp Ru and fcc Ag.", "Our list of phases has no other structure of this formula, so none was compared."], "structure": {"cell": {"a": 14.552, "b": 4.916, "c": 6.08, "beta": 105.56}, "sites": [["La", "4i", 0.1385, 0, 0.7791], ["La", "4i", 0.4152, 0, 0.7396], ["Ru", "2a", 0, 0, 0], ["Ag", "4i", 0.2276, 0, 0.3329]], "relaxed_in": "r²SCAN", "before_relaxation": {"source": "a calculated one from the Alexandria database", "space_group": "C2/m", "cell": {"a": 15.359, "b": 4.415, "c": 6.498, "beta": 102.69}, "sites": [["La", "4i", 0.1496, 0, 0.8255], ["La", "4i", 0.4257, 0, 0.7286], ["Ru", "2a", 0, 0, 0], ["Ag", "4i", 0.2333, 0, 0.3527]]}}, "values": {"formation_energy_eV_per_atom": -0.241, "energy_above_hull_meV_per_atom": 60, "cohesive_energy_eV_per_atom": 4.21, "band_gap_eV": 0.0, "states_at_fermi_level_per_eV_per_atom": 0.85, "unenhanced_sommerfeld_coefficient_mJ_per_K2_per_mol_of_atoms": 2.01, "density_g_per_cm3": 6.91, "volume_Å3_per_atom": 29.93, "magnetic_order": "none", "dimensions_of_bonding": 3, "is_polar": false, "nearest_neighbours_Å": {"La–Ru": 2.71, "Ag–Ag": 3.14}, "neighbours": {"La1": "1 Ru at 2.71 Å, 4 Ag (1 at 3.27, 1 at 3.31 and 2 at 3.32 Å) and 7 La at 3.91 to 4.10 Å", "La2": "2 Ru at 3.00 Å, 3 Ag (1 at 3.15 and 2 at 3.17 Å) and 8 La (1 at 3.45 and 7 at 3.91 to 4.10 Å)", "Ru": "6 La (2 at 2.71 and 4 at 3.00 Å) and 2 Ag at 3.39 Å", "Ag": "2 Ag at 3.14 Å, 7 La at 3.15 to 3.32 Å and 1 Ru at 3.39 Å"}, "lowest_mixture_of_other_formulas": [{"formula": "La3RuAg", "space_group": "Pnma", "share_of_atoms": 0.714, "formation_energy_eV_per_atom": -0.314, "structure_is_from": "Alexandria"}, {"formula": "LaAg", "space_group": "Pnma", "share_of_atoms": 0.286, "formation_energy_eV_per_atom": -0.268, "structure_is_by_analogy": true}], "energy_above_that_mixture_meV_per_atom": 60}, "notes_on_the_results": {"notes": ["DFT reaches this structure both by itself and after a learned potential has taken the relaxation's first steps. No distortion of lower symmetry was looked for, except any that an order of spins or orbitals brings, so the crystal may be unstable against one.", "No lower state came from starting with parallel or opposed spins."]}, "run_times": {"relaxation_and_ground_state": ["The learned potential PET-MAD, first guess at the structure, which DFT may not use (7 atoms): 17 s on 4 vCPUs (AMD EPYC).", "r²SCAN single point, 15 runs (7 atoms): from 11 s (200 k-points, light settings) to 47 s (160 k-points, spin-polarised, light settings) on 4 vCPUs (AMD EPYC), summing to 7.4 min.", "r²SCAN single point, 4 runs: from 10 s (7 atoms, 420 k-points) to 36 s (14 atoms, 80 k-points, spin-polarised, light settings) on 16 vCPUs (AMD EPYC), summing to 95 s.", "r²SCAN relaxation (7 atoms, 200 k-points, 7 steps): 15 s on 16 vCPUs (AMD EPYC).", "r²SCAN relaxation, 2 runs (7 atoms, 80 k-points): 12 s (2 steps) and 20 s (8 steps) on 4 vCPUs (AMD EPYC).", "r²SCAN single point with band energies (7 atoms, 243 k-points, bands at 338 k-points): 16 s on 16 vCPUs (AMD EPYC).", "Together these used 66 vCPU-minutes."]}}